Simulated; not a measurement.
{"formula": "HgPdP2O7", "space_group": "C2/c", "property": "refractive index and optical absorption", "method": {"name": "r²SCAN by independent particles, moved to HSE06's gap, without excitons, local fields, phonons or spin–orbit coupling", "program": "dft", "known_error": "In our tests on 54 crystals with direct gaps over 1.2 eV, it missed the refractive index measured below the gap by 3% on average, while Abbe numbers were about a quarter too high, and absorption near the edge was often only half the measured."}, "notes": ["If p, d or f levels of Hg form a band edge, spin–orbit coupling mixes them, which can brighten a weak or forbidden transition, though not one that parity forbids, and can shrink the spread between polarisations.", "If this gap lies between the filled and the empty d levels of Pd, excitations within that shell can absorb light far below it.", "The onsets share the error of HSE06's gap. We have no test on such crystals, and in our tests on nine compounds of Pd, Pt or Ir without moments, none an oxide, fluoride or chloride, HSE06 missed the measured gap by 0.3 eV on average, either way.", "Coordinates of k are in the reciprocal axes of the conventional cell.", "The remaining notes are on the crystal's structure and ground state.", "In our tests on compounds of Rh, Ir, Pd, Pt or Au with oxygen or a halogen, the gap in r²SCAN was typically 30 to 50% narrower than HSE06's, which may itself be too wide."], "caution": "Some of these results are doubtful; see the notes after them.", "values": {"refractive_index_at_long_wavelengths": 1.78, "electronic_permittivity": 3.18, "refractive_index_at_589_nm": 1.81, "refractive_index_at_589_nm_by_polarisation": {"along b": 1.78, "at 35° from a": 1.81, "at 46° from c": 1.86}, "birefringence_at_long_wavelengths": 0.072, "birefringence_at_589_nm": 0.079, "abbe_number": 35, "onset_of_direct_absorption_at_1_per_μm_eV": 3.7, "onset_above_band_gap_eV": 0.28, "onset_of_direct_absorption_at_10_per_μm_eV": 5.38, "direct_absorption_at_589_nm_per_μm": 0, "efficiency_of_an_ideal_solar_cell_0.5_μm_thick_by_direct_absorption_percent": 0.6}, "structure": {"cell": {"a": 14.308, "b": 4.903, "c": 8.886, "beta": 101.24}, "sites": [["Hg", "4c", 0.25, 0.25, 0], ["Pd", "4a", 0, 0, 0], ["P", "8f", 0.1011, 0.3649, 0.2761], ["O", "4e", 0, 0.5208, 0.25], ["O", "8f", 0.1047, 0.2212, 0.1247], ["O", "8f", 0.1069, 0.178, 0.4143], ["O", "8f", 0.1782, 0.4181, 0.7976]], "relaxed_in": "r²SCAN", "starting_structure": "a calculated one from the Materials Project"}, "ground_state": {"method": "r²SCAN", "program": "dft", "energy_above_hull_meV_per_atom": 0, "magnetic_order": "none"}, "notes_on_the_results": {"notes": ["Every transition is moved up by 1.72 eV, which makes the least direct gap 3.50 eV, as in HSE06. The band gap in HSE06 is 3.42 eV, and without phonons nothing is absorbed between the two.", "The transition across r²SCAN's least direct gap, at a point near k = (0.99, 0.3, 0), is forbidden or nearly so: its Kane energy 2|p|²/m is under 0.01 eV. No transition at that point up to 3.0 eV higher has a mean Kane energy of 1 eV.", "Some polarisation reaches 1 per μm at 3.63 eV, and at 4.02 eV all of them do, a spread of 0.38 eV. The first polarisation lies at 29° from c and the last along b, 90° apart.", "Up to 10 eV, the mean ε₂, smoothed, has peaks of 2.4 at 6.0 eV, 1.9 at 8.2 eV and 2.2 at 9.0 eV.", "Spin–orbit coupling, which is left out, narrows the least direct gap by 0.07 eV, and may move the onsets by as much."]}, "run_times": {"this_property": ["HSE06 single point with band energies (22 atoms, 36 k-points, bands at 5 k-points): 4.3 min on 16 vCPUs (Intel Xeon).", "r²SCAN single point with independent-particle optics, 2 runs (22 atoms, 60 k-points): 28 s (1 k-point for the optics, 42 empty bands) and 28 min (76 empty bands) on 4 vCPUs (AMD EPYC).", "Together these used 3.0 vCPU-hours."]}}